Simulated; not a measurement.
{"property": "capture of carriers at a defect's level", "host": "α-Al₂O₃", "formula": "Al2O3", "space_group": "R-3c", "defect": "Si on a site of Al next to a vacancy of O", "symbol": "Si_Al–v_O", "level": "(0/-1)", "method": "Every value is calculated by DFT, and not measured, in our plane-wave PAW DFT code. Each is under its method's name: the screened hybrid HSE06; DD-r²SCAN, which is r²SCAN with a share of 1/ε∞ = 0.322 of unscreened exact exchange; the middle-range hybrid HISS; or plain r²SCAN, whose gap is too narrow. The cell has 190 sites, on r²SCAN's lattice, with one mean-value k-point and smooth cutoffs centred on 510 eV (HSE06 and HISS) and 540 eV (DD-r²SCAN and r²SCAN). Each charge's start came from a search of many sites, shapes and spins in r²SCAN and HSE06, on an earlier build. HSE06 relaxed those starts. To find two states that a downhill path joins, one charge's structure is then given the other charge and relaxed. Each method relaxed both states at those spins, and followed each along the line through the minima, with closed shells kept unpolarised. Lower electronic states were searched for at both minima's structures, and not at the other points. The points take a looser SCF tolerance than the default, which moved a test's energy by under 0.2 meV. Where the carrier leaves its orbital on the defect, the difference of the two curves is extended as a straight line. Levels have Kumagai and Oba's correction (Phys. Rev. B 89, 195205), and count from that method's own band edges. The ions beyond the cell are added, as a second vibration that a point charge displaces, to the relaxation energies, Huang–Rhys factors, light, barriers and cross-sections. Cross-sections follow Alkauskas, Yan and Van de Walle (Phys. Rev. B 90, 075202), on each method's anharmonic curves. All take HSE06's electron–phonon coupling with the bands within 26 meV of the edge, uncorrected for the cell's charge, and a point charge's Sommerfeld factor at HSE06's harmonic mean mass. That analysis is by our own code. There is no spin–orbit coupling, dispersion term, vibrational entropy or narrowing of the gap by vibrations.", "lab_check": {"result": "This kind missed most of the marks that were set before it was compared with measurements. Only its levels passed. The figures are HSE06's, mostly for Si, Ge and GaN, and no gate oxide or silicon nitride was checked.", "levels": "Passed in HSE06 and DD-r²SCAN, and missed in the other two. 55 of 57 were found, and missed by 0.13 eV on average (10% of the gap), and by up to 0.67. DD-r²SCAN's missed by 0.13, HISS's by 0.18 and r²SCAN's by 0.28. Differences within a host missed by 0.14 eV, which is 90% of their mean size, though those over 0.2 eV had the right sign in 93% of pairs. The only three in oxides (Ga₂O₃ and ZnO) were all about 0.4 eV too shallow (34 to 71% of their depth). HSE06's gaps of GaN and AlN are 8% too narrow, and the other hybrids' 5 to 16% too wide. Oxides' gaps may be further off.", "relaxation_energies": "Missed. 20 were too large by 0.17 eV on average (53% of the measured mean), as an offset and not a factor, and the other hybrids' were larger still. In GaN about 0.07 eV of that comes from how the measured ones are defined. Changes within a host were good to 28%, and those over 0.1 eV had the right sign in 96% of pairs. Ten phonon energies were 37% too low, largely as they leave out the ions beyond the cell.", "light": "Missed. All 16 energies were too low, by 0.45 eV on average (17%; DD-r²SCAN's missed by 12% and HISS's by 11%) and by up to 1.3 in ZnO, though changes over 0.2 eV within a host all had the right sign. Ten widths in GaN were within 11% on average, but their order was unreliable.", "cross_sections": "Missed badly. 30 of 44 got a value. The 16 that release under three times their relaxation energy were off by a median factor of 10, and by up to 10⁵. The other 14 were off by a median factor of about 6,000, and by up to 10¹⁰ or more, nearly all too low, as were all 7 at attractive centres.", "barriers": "Missed. The cross-sections' own had a value for only 11, which missed by 0.02 eV on average, or as much as their size. Of the 16 classical barriers on the curves, 8 were under 0.1 eV, and the rest were 0.12 to 2.3 eV. So a high barrier or a small cross-section here doesn't show that the real capture is slow."}, "known_error": "A random sample, of 69 levels of 25 defects, was repeated in HSE06 in a cell about twice as large, at one k-point. In gaps over 2 eV the levels moved by 0.3% of the gap on average, the relaxation energies by 1.5% of their mean and the barriers by 5% of theirs. In narrower gaps those were 1.3%, 7% and 27%, the last mostly in a few cases. Cross-sections typically moved under twofold, but at worst by over 10⁵ (in Ge). By the later, fuller set of those repeats, about one in nine distances between the minima, and one in seven Huang–Rhys factors, moved by 10% or more. Searching 26 crossings in all coordinates changed their barriers by about 20% of their mean, and lowered 5 by over 0.1 eV. In a small cell, VASP's HSE06 repeated 172 sums of the two relaxation energies to 0.3% of their mean in the wider gaps, and to 0.5% in the narrower. In one more it ended in another electronic state, and was 55% higher. A barrier that rests on an extended curve is rough. Searching 61 defects again, with three times the random moves, found a lower state at 7 of their 183 stable charges (4%).", "definitions": "Q is the mass-weighted distance along the straight line from the higher charge's minimum (x = 0) to the lower's (x = 1). A charge's relaxation energy is its energy at the other's structure above its own minimum. Its phonon energy is from the cell's curvature along Q about that minimum, and its Huang–Rhys factor counts the phonons in its relaxation. A barrier on the curves is the least classical energy at which the two states meet, with the carrier at its band's edge. Tunnelling or a crossing off the line can make a real activation energy far lower, and a repulsive centre's field adds to it. Marcus's is (released − λ)²/4λ, for the mean relaxation energy λ, where the two are within twofold. A capture is inverted if it releases more than the final charge's relaxation energy. Light's energies are vertical ones, between the level and that band's edge. They're given where they lie in the gap and both charges keep the carrier on the defect, and don't show that it glows. A width is at half height, for a Gaussian. It takes one vibration along the line for all those in the cell, and so is narrower than they would give wherever soft and stiff ones both take part. A cross-section is for direct capture by many phonons alone, into one final structure, and is the coefficient over √(3kT/m), with the density-of-states mass. It leaves out capture through excited or hydrogen-like states, other vibrations, Auger capture and light, so a real one can be far larger. The carrier is taken to be in its band, though many oxides trap holes by themselves. A host's atom between the sites, with an empty site beside it, has sometimes just swung aside by about 1 Å, with its bonds whole. A small v is a vacancy.", "notes_with_values_in_HSE06_unless_they_name_another_method": ["Some of these results are doubtful; see the notes after them."], "band_gap_eV": {"HSE06": 8.11, "DD-r²SCAN": 10.15, "HISS": 9.45, "r²SCAN": 7.15}, "level_above_valence_band_eV": {"HSE06": 5.94, "DD-r²SCAN": 7.11, "HISS": 6.61, "r²SCAN": 5.26}, "distance_between_the_minima_u½Å": {"HSE06": 2.36, "DD-r²SCAN": 2.26, "HISS": 2.22, "r²SCAN": 2.47}, "longest_move_of_an_atom_Å": {"HSE06": 0.34, "DD-r²SCAN": 0.31, "HISS": 0.3, "r²SCAN": 0.36}, "part_of_each_relaxation_energy_from_ions_beyond_the_cell_eV": 0.39, "states": [{"charge": 0, "net_spin_μB": 1, "structure_in_HSE06": "One Si lies 0.71 Å from a 6-fold site of Al, with 2 O at 1.75 to 1.83 Å. A 4-fold site of O is empty, 1.27 Å from the Si.", "relaxation_energy_eV": {"HSE06": 1.55, "DD-r²SCAN": 1.62, "HISS": 1.62, "r²SCAN": 1.54}, "phonon_energy_meV": {"HSE06": 40, "DD-r²SCAN": 42, "HISS": 43, "r²SCAN": 38}, "Huang_Rhys_factor": {"HSE06": 33.0, "DD-r²SCAN": 33.0, "HISS": 32.0, "r²SCAN": 34.0}}, {"charge": -1, "net_spin_μB": 0, "structure_in_HSE06": "One Si lies between the sites, with 2 O at 1.83 to 1.86 Å and 1 Al at 2.34 Å. A 6-fold site of Al is empty, 1.03 Å from the Si. A 4-fold site of O is empty, 1.01 Å from the Si. The two empty sites are 1.86 Å apart.", "relaxation_energy_eV": {"HSE06": 1.64, "DD-r²SCAN": 1.7, "HISS": 1.69, "r²SCAN": 1.68}, "phonon_energy_meV": {"HSE06": 46, "DD-r²SCAN": 49, "HISS": 49, "r²SCAN": 44}, "Huang_Rhys_factor": {"HSE06": 31.0, "DD-r²SCAN": 30.0, "HISS": 30.0, "r²SCAN": 33.0}}], "electron_capture": {"reaction": "Si_Al–v_O(0) + e⁻ → Si_Al–v_O(-1)", "centre": "neutral", "energy_released_eV": {"HSE06": 2.17, "DD-r²SCAN": 3.04, "HISS": 2.83, "r²SCAN": 1.89}, "barrier_on_the_curves_eV": {"HSE06": 0.04, "r²SCAN": 0.01}, "Marcus's_barrier_eV": {"HSE06": 0.05, "DD-r²SCAN": 0.29, "HISS": 0.21, "r²SCAN": 0.01}, "emitted_light_eV": {"HSE06": 0.53, "DD-r²SCAN": 1.35, "HISS": 1.14, "r²SCAN": 0.22}, "its_width_at_0_K_eV": {"DD-r²SCAN": 0.74, "HISS": 0.75}, "absorbed_light_that_frees_the_carrier_eV": {"HSE06": 3.72, "DD-r²SCAN": 4.66, "HISS": 4.45, "r²SCAN": 3.43}, "direct_multiphonon_cross_section_at_300_K_cm²": {"HSE06": 5.5e-17, "DD-r²SCAN": 3.6e-19, "HISS": 1.9e-18, "r²SCAN": 1.3e-16}, "its_range_among_the_hybrids_in_decades": 2.2, "in_HSE06": {"coupling_eV_per_u½Å": 0.0051, "coupling_taken_at": "Si_Al–v_O(-1)", "Sommerfeld_factor_at_300_K": 1.0, "coefficient_at_300_K_cm³_per_s": 1e-09, "cross_section_cm²": {"150 K": 6.3e-17, "450 K": 5.2e-17}, "its_activation_energy_near_300_K_eV": 0.0}}, "hole_capture": {"reaction": "Si_Al–v_O(-1) + h⁺ → Si_Al–v_O(0)", "centre": "attractive", "energy_released_eV": {"HSE06": 5.94, "DD-r²SCAN": 7.11, "HISS": 6.61, "r²SCAN": 5.26}, "barrier_on_the_curves_eV": {"HSE06": "over 2.5", "DD-r²SCAN": "over 2.5", "HISS": "over 2.5", "r²SCAN": "over 2.5"}, "Marcus's_barrier_eV": {"HSE06": "over 2.5", "DD-r²SCAN": "over 2.5", "HISS": "over 2.5", "r²SCAN": 2.07}, "emitted_light_eV": {"HSE06": 4.39, "DD-r²SCAN": 5.49, "HISS": 4.99, "r²SCAN": 3.72}, "its_width_at_0_K_eV": {"HSE06": 0.7, "DD-r²SCAN": 0.73, "HISS": 0.74, "r²SCAN": 0.69}, "absorbed_light_that_frees_the_carrier_eV": {"HSE06": 7.58, "DD-r²SCAN": 8.8, "HISS": 8.31, "r²SCAN": 6.93}, "doubts_on_the_cross_section": "In HSE06 the capture releases over three times its relaxation energy, where one vibration gives far too little, and other routes usually take over. An attractive centre often captures much faster through its hydrogen-like states.", "direct_multiphonon_cross_section_at_300_K_cm²": {"HSE06": "under 1e-24", "DD-r²SCAN": "under 1e-24", "HISS": "under 1e-24", "r²SCAN": "under 1e-24"}, "in_HSE06": {"coupling_eV_per_u½Å": 0.013, "coupling_taken_at": "Si_Al–v_O(0)", "Sommerfeld_factor_at_300_K": 15.0}}, "agreement_between_methods": {"the_level_lies": {"in the gap's upper half": "HSE06, DD-r²SCAN, HISS and r²SCAN"}, "the_lower_barrier_on_the_curves_is": {"the electron's": "HSE06, DD-r²SCAN, HISS and r²SCAN"}, "the_electron's_capture_is": {"inverted": "HSE06, DD-r²SCAN, HISS and r²SCAN"}, "the_hole's_capture_is": {"inverted": "HSE06, DD-r²SCAN, HISS and r²SCAN"}, "range_of_λ_among_the_hybrids_as_percent_of_its_mean": 4}, "atoms_in_HSE06": {"orbital_that_takes_the_carrier": "By Löwdin's projections at x = 0.5 and one k-point, which can make like atoms differ, it has 48% on Si1 (mostly p), 16% on Al1 (mostly p), 8% on Al3 (mostly p) and 6% on O5 (mostly p), and 1% on the half of the atoms that is furthest from the defect.", "bonds_and_near_distances_that_change_most_Å_from_0_to_-1": ["Al1–Si1 2.597 → 2.342", "Al2–Si1 3.141 → 2.939", "Al3–Si1 2.642 → 2.457", "O1–Si1 1.753 → 1.857", "Al3–O4 2.046 → 2.149", "O9–Al1 1.993 → 2.067", "Al3–O7 1.869 → 1.943", "Al1–O6 1.971 → 2.032", "O3–Al4 1.896 → 1.842"], "shortest_distances_between_a_vacancy's_neighbours_Å": ["Al–Si 2.60 → 2.34 (3.22 in the perfect crystal)", "Al–Si 2.64 → 2.46 (2.79 in the perfect crystal)", "Al–Al 2.81 → 2.77 (2.65 in the perfect crystal)", "Al–Al 2.93 → 2.97 (2.79 in the perfect crystal)", "Al–Si 3.14 → 2.94 (3.50 in the perfect crystal)", "Al–Al 3.74 → 3.78 (3.50 in the perfect crystal)"], "columns": "atom | place at x = 0, in Å from the defect's middle | move to x = 1, in Å | moments at x = 0 and 1, in μB | Bader charges likewise", "nearest_atoms": ["Si1 | 0.44 -0.38 0.25 | -0.08 0.32 -0.07 | 0.40 0.00 | 1.00 0.26", "O1 | 2.06 -0.82 -0.28 | -0.04 0.06 -0.02 | 0.01 0.00 | -1.72 -1.71", "O2 | 1.18 0.32 1.78 | -0.01 0.05 -0.01 | 0.03 0.00 | -1.73 -1.73", "Al1 | 0.55 1.81 -1.14 | 0.05 0.06 0.01 | 0.15 0.00 | 2.46 2.46", "Al2 | -1.96 0.39 -1.62 | 0.02 0.01 0.03 | 0.01 0.00 | 2.57 2.57", "Al3 | -1.94 0.27 1.19 | 0.07 -0.11 -0.02 | 0.05 0.00 | 2.55 2.52", "O3 | -0.25 -2.51 -0.29 | -0.04 -0.10 0.00 | 0.06 0.00 | -1.67 -1.69", "O4 | -2.56 1.58 -0.26 | -0.01 0.01 -0.02 | 0.00 0.00 | -1.74 -1.73", "O5 | -1.12 -0.99 2.14 | -0.03 -0.05 0.08 | 0.08 0.00 | -1.70 -1.72", "O6 | -0.96 1.74 -2.40 | 0.00 0.01 -0.02 | 0.01 0.00 | -1.74 -1.74", "O7 | -1.16 1.82 1.88 | -0.01 0.01 0.00 | 0.00 0.00 | -1.72 -1.72", "O8 | 2.22 1.70 -0.30 | 0.11 0.07 -0.04 | 0.04 0.00 | -1.73 -1.74", "O9 | 1.25 0.51 -2.47 | 0.04 0.01 -0.07 | 0.03 0.00 | -1.73 -1.73", "Al4 | 0.47 -3.61 1.08 | -0.01 0.03 0.00 | 0.00 0.00 | 2.59 2.59"]}, "curves_in_HSE06": {"columns": "x | Q in u½Å | the cell's energy in eV above its own minimum, of Si_Al–v_O(0) | of Si_Al–v_O(-1). Brackets mark a point that the curve leaves out, as one charge's electrons are changing their state there or before it, and a dash one that wasn't obtained.", "points": ["-1.70 | -4.01 | 2.666 | –", "-1.26 | -2.97 | 1.421 | (4.427)", "-0.79 | -1.86 | 0.573 | (3.327)", "-0.36 | -0.84 | 0.126 | 2.163", "0.00 | 0.00 | 0.000 | 1.250", "0.25 | 0.59 | 0.067 | 0.727", "0.50 | 1.18 | 0.277 | 0.332", "0.75 | 1.77 | 0.637 | 0.085", "1.00 | 2.36 | 1.152 | 0.000", "1.32 | 3.12 | 2.050 | 0.148", "1.65 | 3.89 | 3.216 | 0.608", "1.97 | 4.66 | 4.670 | 1.407", "2.32 | 5.47 | 6.467 | 2.606"]}, "host_crystal": {"primitive_cell_Å": ["-4.7596 0.0000 0.0000", "2.3798 -4.1219 0.0000", "-2.3798 1.3740 4.3321"], "supercell_matrix": [[-2, -3, -1], [0, 2, -1], [3, 0, -1]], "nearest_image_Å": 12.7, "means_over_directions_in_r²SCAN": {"optical_permittivity": 3.1, "static_permittivity": 10.1, "mean_longitudinal_optical_phonon_meV": 108}, "masses_of_one_band_and_valley_in_HSE06": {"electron": {"density_of_states": 0.38, "harmonic_mean": 0.38}, "hole": {"density_of_states": 2.1, "harmonic_mean": 0.9}}}, "notes_on_the_results": {"notes_with_values_in_HSE06_unless_they_name_another_method": ["This Si_Al–v_O(0) lies 0.12 eV above the lowest that was found at that charge, and so is metastable. The level between the two charges' lowest states is at 6.06 eV from the valence band's edge.", "Si_Al–v_O(0) is never the lowest charge (a negative U), by at least 0.22 eV: +1 and -1 are equal at 6.28 eV from the valence band's edge.", "In Si_Al–v_O(-1), Si has left its site.", "At the other charge's structure Si_Al–v_O(-1) has a lower electronic state than the one whose values are given: by 0.07 eV in DD-r²SCAN (net spin 0 μB) and 0.05 eV in r²SCAN (net spin 0 μB)."]}, "run_times": ["HSE06 relaxation and search for lower electronic states in our DFT code, 4 runs (189 atoms): 20 to 28 s each on one H100.", "HSE06 in our DFT code: both charges' relaxations, the points of both curves, and the searches for lower electronic states (189 atoms): 156 s on one H100.", "HSE06 relaxation of the perfect supercell, and band edges in the primitive cell, in our DFT code (190 atoms): 22 s on one H200.", "HSE06 electron–phonon couplings with the band edges in our DFT code (189 atoms): 111 s on one H100.", "DD-r²SCAN in our DFT code: both charges' relaxations, the points of both curves, and the searches for lower electronic states (189 atoms): 211 s on one H100.", "DD-r²SCAN relaxation of the perfect supercell, and band edges in the primitive cell, in our DFT code (190 atoms): 14 s on one H200.", "HISS in our DFT code: both charges' relaxations, the points of both curves, and the searches for lower electronic states (189 atoms): 237 s on one H100.", "HISS relaxation of the perfect supercell, and band edges in the primitive cell, in our DFT code (190 atoms): 28 s on one H200.", "r²SCAN in our DFT code: both charges' relaxations, the points of both curves, and the searches for lower electronic states (189 atoms): 771 s on 32 vCPUs (AMD EPYC 9755).", "r²SCAN relaxation of the perfect supercell, and band edges in the primitive cell, in our DFT code (190 atoms): 12 s on 32 vCPUs (AMD EPYC)."]}